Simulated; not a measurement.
{"title": "The residual resistivity of amorphous Ti36Al54N10", "composition, at.%": {"Ti": 35.7, "Al": 54.3, "N": 10.0}, "series": ["The residual resistivity of amorphous Ti–Al–N with Ti:Al about 2:3", "The residual resistivity of amorphous Ti–Al–N with about 10 at.% N"], "method": "The Kubo–Greenwood formula, summed by our own script on the levels and velocities of plane-wave PAW DFT in VASP 6.6.1, in r²SCAN, PBEsol and LDA, all on structures that PBEsol relaxed at 520 eV on 2×2×2 k-points. Each method has one self-consistent run on each cell, on 8 other inequivalent k-points, at 400 eV, with a Gaussian smearing of 0.1 eV and the PBE PAW datasets N, Al and Ti_pv. The runs have no spin, and no moments were tried. A periodic cell conducts perfectly by itself, so each one's conductivity, as a mean over directions, was summed with an added scattering rate η of 0.1 to 0.5 eV (a Lorentzian's half width), and fitted to 1/(ρ + aη) + cη. The result is the cells' mean ρ, and the extrapolation is our own. The atoms are at rest, so it leaves out phonons, as well as grain boundaries, surfaces, spin–orbit coupling and localisation beyond the cell.", "structures found by": "Three glasses of 140 atoms in a cube were quenched on the learned potential PET-MAD-XS, which has no spin, with every mass set to 40 u. Each random packing was held at 4200 K for 4 ps, cooled to 1260 K at a fixed volume, in 20 ps, and then further at zero pressure. The learned potential PET-MAD relaxed its atoms, and PBEsol then relaxed those and its volume. That is a far faster quench than any real one, and a deposited film may be less dense, differently ordered, partly crystalline or of several phases.", "our tests": "We haven't tested the size of the glass's cell, or the speed of its quench.", "lab check": "This method missed its lab check on glasses. r²SCAN (or PBEsol, for one with moments) was off by a factor of 1.5 on average, where our limit for passing is 1.35, against the measured resistivities of 14 amorphous alloys of transition metals with Si, Al or N. It was too low for 12 of them, and sevenfold too low for the richest in Si. It also put two of Ti with Si in the wrong order, among three pairs that differ only in composition. All were of two elements, only one had N, and none had Cu, Ru, Rh, Ir, B, C, O or two transition metals.", "results": {"r²SCAN": {"the residual resistivity, in µΩ·cm": 184, "the same from each cell alone, µΩ·cm": [188, 179, 185], "the same from η of 0.2 to 0.6 eV, µΩ·cm": 182, "states at the Fermi level, per eV and atom": 0.56}, "PBEsol": {"the residual resistivity, in µΩ·cm": 177, "the same from each cell alone, µΩ·cm": [181, 174, 177], "the same from η of 0.2 to 0.6 eV, µΩ·cm": 176, "states at the Fermi level, per eV and atom": 0.63}, "LDA": {"the residual resistivity, in µΩ·cm": 177, "the same from each cell alone, µΩ·cm": [181, 174, 177], "the same from η of 0.2 to 0.6 eV, µΩ·cm": 176, "states at the Fermi level, per eV and atom": 0.64}}, "the methods' range, as % of their mean": 4, "each element's rough share of the states at the Fermi level within the atoms' spheres, in r²SCAN, %": {"Ti": 88, "Al": 10, "N": 2}, "the relaxed cells, in PBEsol": {"density, g/cm³": 3.6, "shortest and typical distance from an atom of the first element to the nearest of the second, Å": {"N–N": [2.53, 2.87], "N–Ti": [1.92, 2.0], "N–Al": [1.91, 2.06], "Ti–Ti": [2.44, 2.78], "Ti–Al": [2.51, 2.68], "Al–Al": [2.48, 2.62]}}, "the first cell": {"vectors, Å": [[12.888, 0.0, 0.0], [0.0, 12.888, 0.0], [0.0, 0.0, 12.888]], "atoms, Å": [["N", 7.28, 8.69, 2.99], ["N", 2.41, 6.44, 9.03], ["N", 7.62, 10.88, 5.79], ["N", 12.19, 1.08, 3.9], ["N", 1.46, 7.6, 11.12], ["N", 0.51, 7.2, 1.04], ["N", 2.25, 5.04, 12.49], ["N", 9.52, 0.7, 4.16], ["N", 2.41, 0.59, 5.52], ["N", 5.27, 6.39, 10.26], ["N", 12.28, 11.26, 5.35], ["N", 4.16, 7.3, 12.35], ["N", 12.88, 5.14, 2.68], ["N", 6.01, 5.84, 0.52], ["Al", 0.69, 10.87, 3.89], ["Al", 2.32, 3.33, 9.39], ["Al", 11.61, 5.46, 7.18], ["Al", 1.29, 11.92, 10.62], ["Al", 4.46, 3.02, 7.45], ["Al", 8.36, 7.82, 6.71], ["Al", 8.19, 8.96, 12.22], ["Al", 6.44, 1.11, 3.93], ["Al", 8.77, 5.96, 8.51], ["Al", 2.6, 3.74, 5.29], ["Al", 6.91, 1.69, 6.56], ["Al", 10.75, 0.52, 0.25], ["Al", 12.53, 10.31, 9.33], ["Al", 7.17, 10.09, 7.58], ["Al", 8.81, 5.29, 5.78], ["Al", 8.2, 4.98, 3.2], ["Al", 0.18, 3.23, 6.21], ["Al", 2.25, 1.43, 1.32], ["Al", 6.85, 0.74, 0.6], ["Al", 9.2, 11.39, 12.69], ["Al", 2.48, 10.04, 8.66], ["Al", 0.98, 12.28, 8.06], ["Al", 6.68, 4.97, 10.16], ["Al", 3.79, 11.35, 11.31], ["Al", 4.36, 12.5, 0.83], ["Al", 4.43, 7.88, 4.1], ["Al", 11.05, 8.24, 7.93], ["Al", 10.99, 7.15, 5.21], ["Al", 12.13, 1.32, 7.76], ["Al", 12.1, 4.03, 11.41], ["Al", 10.65, 8.94, 0.51], ["Al", 4.04, 0.09, 8.66], ["Al", 2.46, 6.49, 5.27], ["Al", 6.16, 3.75, 4.73], ["Al", 12.4, 2.6, 0.79], ["Al", 0.69, 1.43, 9.93], ["Al", 9.22, 6.92, 1.47], ["Al", 0.41, 8.27, 4.17], ["Al", 9.42, 10.03, 5.5], ["Al", 10.58, 8.85, 10.69], ["Al", 10.61, 5.68, 12.63], ["Al", 6.98, 2.84, 11.86], ["Al", 4.06, 2.5, 3.2], ["Al", 9.69, 3.31, 7.53], ["Al", 2.59, 0.03, 3.64], ["Al", 2.47, 9.22, 5.5], ["Al", 7.44, 2.32, 9.25], ["Al", 10.88, 3.95, 4.87], ["Al", 4.26, 1.14, 5.61], ["Al", 4.18, 9.23, 12.68], ["Al", 3.09, 0.98, 11.24], ["Al", 0.45, 0.55, 12.42], ["Al", 10.86, 1.42, 5.51], ["Al", 0.4, 7.44, 6.61], ["Al", 9.67, 10.48, 8.4], ["Al", 3.23, 7.54, 7.64], ["Al", 2.84, 9.13, 2.27], ["Al", 9.42, 0.41, 8.41], ["Al", 10.72, 12.03, 10.39], ["Al", 8.14, 2.71, 1.88], ["Al", 6.7, 12.7, 8.54], ["Al", 8.75, 6.61, 11.08], ["Al", 4.76, 9.49, 6.67], ["Al", 5.69, 9.3, 1.96], ["Al", 4.29, 10.7, 4.13], ["Al", 10.86, 9.25, 3.34], ["Al", 11.02, 11.23, 1.68], ["Al", 7.79, 11.08, 10.37], ["Al", 6.52, 6.5, 5.19], ["Al", 4.55, 5.47, 6.44], ["Al", 4.52, 2.4, 0.06], ["Al", 2.98, 4.38, 1.39], ["Al", 10.91, 1.84, 10.33], ["Al", 9.83, 3.01, 12.8], ["Al", 1.86, 11.31, 0.72], ["Al", 6.36, 11.72, 2.66], ["Ti", 4.16, 5.24, 3.66], ["Ti", 6.12, 7.25, 11.87], ["Ti", 4.4, 6.83, 1.45], ["Ti", 3.51, 7.62, 10.39], ["Ti", 8.68, 12.6, 5.73], ["Ti", 2.14, 1.67, 7.24], ["Ti", 0.05, 0.13, 2.23], ["Ti", 8.76, 7.66, 4.02], ["Ti", 10.88, 4.5, 2.26], ["Ti", 1.76, 3.13, 12.07], ["Ti", 5.73, 0.3, 11.06], ["Ti", 9.41, 4.02, 10.34], ["Ti", 8.47, 9.86, 1.97], ["Ti", 0.4, 5.14, 0.68], ["Ti", 4.14, 5.28, 9.04], ["Ti", 5.23, 10.27, 9.35], ["Ti", 12.57, 7.61, 12.09], ["Ti", 12.29, 10.8, 12.22], ["Ti", 7.83, 5.06, 0.17], ["Ti", 8.74, 0.05, 2.34], ["Ti", 10.96, 12.09, 4.12], ["Ti", 6.49, 10.99, 12.81], ["Ti", 6.68, 6.89, 2.34], ["Ti", 1.7, 6.51, 2.65], ["Ti", 11.81, 6.93, 2.33], ["Ti", 4.37, 5.18, 11.98], ["Ti", 6.86, 4.31, 7.48], ["Ti", 1.69, 9.55, 11.38], ["Ti", 0.12, 5.47, 4.66], ["Ti", 11.28, 6.16, 9.83], ["Ti", 10.71, 1.84, 2.77], ["Ti", 8.25, 8.56, 9.39], ["Ti", 5.99, 7.37, 8.51], ["Ti", 0.32, 10.1, 6.65], ["Ti", 2.99, 11.72, 6.38], ["Ti", 8.6, 0.7, 11.16], ["Ti", 1.44, 5.58, 10.66], ["Ti", 12.5, 3.64, 8.93], ["Ti", 2.24, 7.07, 12.88], ["Ti", 5.89, 11.9, 6.03], ["Ti", 0.46, 3.15, 3.19], ["Ti", 0.79, 7.79, 9.19], ["Ti", 0.44, 0.26, 5.38], ["Ti", 5.77, 4.24, 1.77], ["Ti", 0.29, 9.23, 1.56], ["Ti", 11.21, 11.88, 6.92], ["Ti", 1.54, 5.25, 7.62], ["Ti", 6.79, 9.36, 4.78], ["Ti", 8.65, 2.57, 4.6], ["Ti", 4.76, 2.72, 10.11]]}, "run_times": ["melting and quenching, on the learned potential PET-MAD-XS, 3 runs (140 atoms): 694 to 777 s each on 4 vCPUs (Intel Xeon).", "relaxations with the learned potential PET-MAD, and not DFT, 3 runs (140 atoms): 30 to 40 s each on 4 vCPUs (AMD EPYC, Intel Xeon).", "PBEsol relaxation, in VASP, 4 runs (140 atoms): 785 to 3,685 s each on 32 vCPUs (AMD EPYC, Intel Xeon).", "r²SCAN single point with optical matrix elements, in VASP, 3 runs (140 atoms): 750 to 3,500 s each on 32 vCPUs (AMD EPYC, Intel Xeon).", "PBEsol single point with optical matrix elements, in VASP, 3 runs (140 atoms): 588 to 831 s each on 32 vCPUs (AMD EPYC, Intel Xeon).", "LDA single point with optical matrix elements, in VASP, 3 runs (140 atoms): 688 to 704 s each on 32 vCPUs (AMD EPYC, Intel Xeon)."]}